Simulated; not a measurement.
{"material": "amorphous SiO₂/largely crystalline HfO₂ with an oxide layer of 50% Ga and 50% Zr", "family": "dipole layers between amorphous silica and largely crystalline hafnia", "design": {"dopant": "Zr", "codopant": "Ga", "share": 50}, "added_cations_1e14_per_cm2": {"Ga": 3.63, "Zr": 3.63}, "method": "Learned potentials made this structure. NEP89 quenched the two films, and PET-MAD relaxed them, and then, with every mass set to 25 u, melted the middle of the stack at 5000 K, held it at 3200 K for 4.5 ps, cooled it to 1400 K in 9 ps and then to 100 K, and relaxed it. r²SCAN at 500 eV (PAW, Γ point, dipole correction) then relaxed it for up to 12 steps, towards 0.12 eV/Å. Atoms tagged 0 stayed where the potentials put them, and those tagged 2 moved as one body. The undoped stacks' and crystalline oxides' values were calculated beforehand in the DFT code, with the same PAW files. A threshold shift is the vacuum step of a blank, which is the same stack with a layer of HfO₂, less this stack's.", "check_against_measurements": "This method missed its check: for six elements, differences between mean shifts were 0.32 V off, where 0.25 was allowed and predicting no change gives 0.44. That supports a large change's direction, and not its size. The other quantities are unchecked. No measured shift was compared for Ga. No measured shift was compared for Zr.", "limits": "There is no silicon channel, gate metal or fixed charge, and the layer was put at the interface by hand. The potentials have no explicit long-range electrostatics. PET-MAD's energies favour large dipoles more than r²SCAN's do, so it probably exaggerates differences between layers. The slab's free faces can set its gap. The melt's height is fixed by an assumed volume for each oxide, which the added thickness mostly repeats.", "note": "This is one small glass. Its step scatters from glass to glass by 0.6 to 1.2 V, depending on the layer, so only the mean of many is a prediction. A state's shares are as the DFT code divides it among the atoms, and another division would give other shares.", "zero_of_the_shifts": "The blank only adds HfO₂ to HfO₂, which should shift nothing, yet its vacuum step lies 0.26 ± 0.05 V from that of the stack with no layer, for an unknown cause. So the zero of these shifts is unsure by about that much, and those from the blank were mostly more negative than the measured ones.", "threshold_shift_of_all_cells_V": {"mean": 0.006, "standard_error": 0.062, "cells": 125, "mean_from_the_stack_with_no_layer": 0.278}, "r2SCAN": {"vacuum_step_hafnia_less_silica_eV": -0.536, "slab_gap_eV": 3.875, "highest_filled_state_shares": {"Si": 0.0, "O": 0.95, "Hf": 0.05, "Zr": 0.0, "Ga": 0.0}, "lowest_empty_state_shares": {"Si": 0.01, "O": 0.39, "Hf": 0.15, "Zr": 0.42, "Ga": 0.03}, "threshold_shift_V": -1.376, "largest_force_left_eV_per_angstrom": 0.078, "dopants": {"Ga": {"effective_coordination_number": 4.07, "oxygen_bond_angstrom": 1.873, "share_of_its_oxygens_on_Si": 0.38, "share_of_its_oxygens_on_Hf": 0.38}, "Zr": {"effective_coordination_number": 4.85, "oxygen_bond_angstrom": 2.059, "share_of_its_oxygens_on_Si": 0.25, "share_of_its_oxygens_on_Hf": 0.62}}, "Si_O_Si_bridges": 43, "oxygens_on_one_Si": 10, "O_O_bonds": 0}, "structure_from_the_learned_potentials": {"cell_angstrom": [10.5, 10.5, 29.0], "elements": "Si Si O O O O Si Si O Si Si Si O O Si O O O O O Si Si Si O Si Si O O Si Si O Si O O O O O Si Si O O O O O O O O O O O Si O Si O O O Si O O O Si O O O O O O O O Si Si O O O O O O O O Hf Hf O Hf Hf O O Hf O O Hf Hf O O O Hf O O O O O O O Hf O O Hf Hf Hf Hf O O Hf Hf O O O Hf Hf O O O O O O Hf O O Hf Hf O O O O Hf O O Hf O O O Hf O Hf O O O O O Zr Ga Ga O Zr O O Zr O O O O O O Zr Ga Ga O", "tags": "0101000101110111110101010110000011101111000110111011010110100001100110101222221122222221122112121212111111122221122122211121221212122111112211111111111111111111111111", "positions_angstrom": [[0.085, 1.847, 6.366], [1.172, 8.302, 9.426], [5.733, 1.923, 9.028], [1.57, 3.312, 11.672], [9.48, 2.924, 5.734], [9.494, 8.159, 6.305], [8.336, 3.964, 6.361], [1.909, 8.196, 16.432], [6.788, 7.422, 6.076], [3.088, 2.736, 11.423], [6.847, 1.961, 10.186], [2.626, 10.14, 11.634], [6.843, 3.628, 5.787], [5.485, 7.101, 12.192], [6.353, 0.884, 12.933], [2.889, 6.858, 12.126], [8.095, 8.684, 10.58], [9.777, 9.308, 12.471], [8.656, 5.58, 6.257], [7.906, 7.587, 12.951], [0.212, 9.227, 6.657], [0.044, 2.881, 11.469], [4.4, 2.756, 8.633], [10.393, 1.268, 11.624], [8.275, 7.118, 6.737], [8.784, 7.377, 9.85], [1.743, 9.333, 10.526], [4.267, 8.167, 5.294], [3.259, 9.254, 6.044], [3.869, 7.798, 8.413], [1.657, 8.867, 5.933], [5.261, 3.991, 6.048], [1.914, 4.628, 14.433], [9.471, 3.509, 12.547], [2.438, 9.665, 16.063], [4.216, 2.88, 5.422], [3.939, 9.263, 11.93], [0.101, 0.172, 12.815], [8.646, 6.158, 12.534], [3.692, 3.297, 9.997], [1.594, 2.156, 5.816], [10.28, 0.24, 6.17], [2.362, 7.375, 8.84], [4.547, 7.767, 9.894], [1.662, 10.289, 12.94], [8.092, 7.309, 8.358], [8.288, 1.616, 9.501], [3.008, 1.129, 11.16], [7.177, 3.344, 11.04], [3.715, 9.208, 7.615], [7.829, 3.465, 12.518], [8.572, 6.121, 10.912], [5.203, 6.975, 5.973], [7.534, 5.007, 13.08], [8.313, 3.641, 7.942], [7.321, 10.062, 12.95], [8.214, 8.999, 12.166], [0.012, 2.103, 7.967], [10.405, 7.416, 9.9], [4.516, 6.73, 7.413], [3.172, 1.799, 6.093], [5.078, 5.465, 5.348], [3.427, 1.845, 7.704], [3.925, 3.179, 12.719], [10.057, 3.477, 10.051], [3.462, 0.288, 5.537], [4.916, 3.97, 7.66], [5.061, 0.84, 13.858], [6.181, 1.025, 11.325], [9.313, 2.744, 8.835], [4.165, 7.696, 11.504], [0.502, 9.185, 8.275], [7.613, 6.933, 15.393], [4.386, 4.268, 21.893], [1.91, 2.513, 23.651], [4.719, 6.018, 23.705], [9.968, 2.51, 23.705], [1.91, 6.015, 23.652], [2.913, 9.495, 20.056], [9.446, 5.819, 18.359], [3.276, 9.514, 22.178], [7.158, 9.516, 23.649], [5.864, 7.764, 23.279], [0.612, 4.26, 23.28], [4.386, 0.766, 21.894], [1.858, 7.765, 21.692], [0.611, 7.761, 23.279], [5.331, 8.231, 14.924], [1.675, 7.342, 15.04], [0.614, 0.761, 23.281], [8.527, 9.514, 22.178], [10.028, 0.721, 14.196], [5.471, 4.344, 18.023], [9.638, 0.762, 21.893], [4.264, 2.64, 18.207], [7.109, 7.761, 21.692], [0.482, 2.337, 19.678], [1.91, 9.513, 23.651], [8.364, 9.536, 20.039], [7.16, 6.016, 23.652], [0.368, 4.029, 17.859], [0.508, 9.492, 19.344], [6.823, 4.237, 19.626], [10.462, 0.614, 17.182], [8.238, 4.21, 18.139], [1.804, 7.842, 19.597], [1.683, 4.198, 19.53], [3.275, 6.017, 22.178], [5.861, 0.764, 23.28], [4.718, 9.514, 23.705], [7.156, 2.513, 23.65], [6.744, 8.595, 16.284], [9.307, 9.484, 18.148], [9.969, 6.012, 23.703], [1.858, 4.264, 21.695], [5.664, 9.454, 20.054], [8.525, 2.511, 22.179], [8.526, 6.012, 22.178], [4.716, 2.517, 23.706], [9.274, 2.807, 16.066], [3.032, 2.58, 20.021], [0.573, 6.098, 19.484], [9.636, 4.26, 21.894], [8.258, 2.569, 20.056], [3.276, 2.516, 22.178], [7.108, 0.763, 21.694], [8.822, 9.208, 15.958], [5.861, 4.265, 23.281], [9.41, 2.532, 18.398], [7.106, 4.265, 21.695], [5.721, 6.086, 19.859], [1.859, 0.766, 21.693], [9.637, 7.763, 21.891], [6.799, 7.911, 19.537], [5.682, 7.392, 17.651], [0.361, 8.19, 16.996], [6.647, 0.54, 19.432], [2.74, 7.481, 17.688], [4.387, 7.766, 21.891], [9.968, 9.511, 23.704], [1.74, 0.686, 19.633], [3.049, 6.114, 20.002], [4.38, 6.012, 18.362], [4.329, 2.732, 15.871], [1.587, 2.306, 15.499], [8.268, 0.939, 17.96], [6.88, 0.211, 15.593], [9.94, 6.248, 13.477], [8.777, 0.868, 15.711], [5.275, 1.14, 15.701], [2.616, 6.26, 13.834], [8.548, 7.557, 18.091], [0.464, 3.886, 15.785], [4.315, 5.495, 14.459], [9.945, 5.73, 16.274], [9.666, 7.349, 15.264], [7.065, 9.455, 18.045], [8.275, 5.909, 20.055], [5.332, 1.024, 17.596], [5.708, 2.425, 19.676], [7.304, 2.21, 13.422], [2.617, 1.258, 17.942], [5.943, 6.643, 14.041], [1.679, 0.761, 16.422], [3.572, 3.654, 14.461], [2.973, 4.384, 18.03]]}, "structure_after_r2SCAN": {"cell_angstrom": [10.5, 10.5, 29.0], "elements": "Si Si O O O O Si Si O Si Si Si O O Si O O O O O Si Si Si O Si Si O O Si Si O Si O O O O O Si Si O O O O O O O O O O O Si O Si O O O Si O O O Si O O O O O O O O Si Si O O O O O O O O Hf Hf O Hf Hf O O Hf O O Hf Hf O O O Hf O O O O O O O Hf O O Hf Hf Hf Hf O O Hf Hf O O O Hf Hf O O O O O O Hf O O Hf Hf O O O O Hf O O Hf O O O Hf O Hf O O O O O Zr Ga Ga O Zr O O Zr O O O O O O Zr Ga Ga O", "tags": "0101000101110111110101010110000011101111000110111011010110100001100110101222221122222221122112121212111111122221122122211121221212122111112211111111111111111111111111", "positions_angstrom": [[0.085, 1.847, 6.366], [1.198, 8.319, 9.425], [5.733, 1.923, 9.028], [1.616, 3.23, 11.653], [9.48, 2.924, 5.734], [9.494, 8.159, 6.305], [8.336, 3.964, 6.361], [2.182, 8.309, 16.184], [6.788, 7.422, 6.076], [3.152, 2.713, 11.395], [6.867, 1.956, 10.162], [2.763, 10.128, 11.573], [6.843, 3.628, 5.787], [5.6, 7.059, 12.13], [6.434, 0.854, 12.891], [3.009, 6.843, 11.973], [8.213, 8.73, 10.526], [9.904, 9.278, 12.485], [8.656, 5.58, 6.257], [8.01, 7.582, 12.841], [0.212, 9.227, 6.657], [0.099, 2.816, 11.406], [4.4, 2.756, 8.633], [10.469, 1.191, 11.457], [8.275, 7.118, 6.737], [8.83, 7.382, 9.814], [1.83, 9.356, 10.479], [4.267, 8.167, 5.294], [3.259, 9.254, 6.044], [3.869, 7.798, 8.413], [1.657, 8.867, 5.933], [5.261, 3.991, 6.048], [2.012, 4.721, 14.23], [9.538, 3.411, 12.509], [2.714, 9.786, 15.841], [4.216, 2.88, 5.422], [4.067, 9.247, 11.875], [0.236, 0.169, 12.705], [8.739, 6.154, 12.435], [3.7, 3.328, 9.974], [1.594, 2.156, 5.816], [10.28, 0.24, 6.17], [2.362, 7.375, 8.84], [4.634, 7.786, 9.831], [1.792, 10.292, 12.867], [8.092, 7.309, 8.358], [8.303, 1.602, 9.478], [3.148, 1.112, 11.087], [7.212, 3.338, 11.012], [3.715, 9.208, 7.615], [7.9, 3.443, 12.474], [8.586, 6.102, 10.822], [5.203, 6.975, 5.973], [7.66, 4.995, 13.023], [8.313, 3.641, 7.942], [7.465, 10.083, 12.872], [8.343, 9.003, 12.112], [0.012, 2.103, 7.967], [10.45, 7.413, 9.906], [4.516, 6.73, 7.413], [3.172, 1.799, 6.093], [5.078, 5.465, 5.348], [3.427, 1.845, 7.704], [3.997, 3.162, 12.673], [10.079, 3.484, 10.031], [3.462, 0.288, 5.537], [4.916, 3.97, 7.66], [5.123, 0.766, 13.78], [6.239, 0.998, 11.292], [9.313, 2.744, 8.835], [4.3, 7.684, 11.436], [0.502, 9.185, 8.275], [7.858, 6.976, 15.244], [4.736, 4.353, 21.643], [2.259, 2.597, 23.4], [5.068, 6.102, 23.454], [10.318, 2.595, 23.455], [2.26, 6.1, 23.401], [3.242, 9.581, 19.794], [9.76, 5.896, 18.14], [3.626, 9.599, 21.927], [7.508, 9.601, 23.399], [6.213, 7.848, 23.029], [0.962, 4.344, 23.03], [4.736, 0.85, 21.643], [2.208, 7.85, 21.442], [0.961, 7.846, 23.029], [5.537, 8.23, 14.788], [1.914, 7.451, 14.81], [0.964, 0.845, 23.03], [8.876, 9.598, 21.927], [10.224, 0.855, 14.039], [5.79, 4.421, 17.78], [9.988, 0.847, 21.642], [4.577, 2.716, 17.993], [7.458, 7.846, 21.442], [0.801, 2.414, 19.439], [2.259, 9.598, 23.4], [8.71, 9.621, 19.79], [7.51, 6.101, 23.402], [0.664, 4.09, 17.611], [0.84, 9.575, 19.071], [7.137, 4.306, 19.383], [10.732, 0.739, 16.925], [8.557, 4.29, 17.908], [2.137, 7.931, 19.358], [1.996, 4.266, 19.288], [3.625, 6.102, 21.928], [6.211, 0.848, 23.03], [5.068, 9.598, 23.454], [7.506, 2.598, 23.399], [6.997, 8.653, 16.085], [9.621, 9.564, 17.9], [10.319, 6.096, 23.452], [2.208, 4.349, 21.444], [6.0, 9.502, 19.861], [8.875, 2.596, 21.928], [8.876, 6.096, 21.927], [5.066, 2.602, 23.455], [9.484, 2.886, 15.838], [3.361, 2.655, 19.778], [0.901, 6.172, 19.234], [9.986, 4.344, 21.643], [8.595, 2.648, 19.816], [3.626, 2.601, 21.927], [7.458, 0.848, 21.443], [9.064, 9.306, 15.705], [6.211, 4.35, 23.031], [9.716, 2.594, 18.171], [7.456, 4.35, 21.444], [6.037, 6.138, 19.631], [2.208, 0.851, 21.442], [9.987, 7.847, 21.64], [7.131, 7.961, 19.312], [5.977, 7.473, 17.458], [0.625, 8.316, 16.73], [6.945, 0.586, 19.215], [3.015, 7.574, 17.427], [4.737, 7.85, 21.641], [10.318, 9.596, 23.454], [2.062, 0.759, 19.388], [3.378, 6.212, 19.755], [4.694, 6.079, 18.134], [4.619, 2.771, 15.746], [1.954, 2.455, 15.209], [8.53, 1.024, 17.701], [7.049, 0.254, 15.413], [10.07, 6.248, 13.31], [8.927, 0.959, 15.517], [5.415, 1.106, 15.589], [2.826, 6.276, 13.688], [8.874, 7.633, 17.828], [0.616, 3.999, 15.546], [4.446, 5.488, 14.398], [10.228, 5.822, 16.057], [9.898, 7.451, 15.052], [7.378, 9.512, 17.834], [8.59, 6.02, 19.807], [5.554, 1.004, 17.464], [6.048, 2.51, 19.439], [7.357, 2.203, 13.388], [2.876, 1.385, 17.684], [6.087, 6.589, 13.975], [1.94, 0.895, 16.161], [3.563, 3.549, 14.421], [3.282, 4.462, 17.805]]}, "run_times": ["melt and quench of 2 cells with the learned potential PET-MAD, 64 runs (166 atoms): 2,154 to 4,766 s each on 4 vCPUs (AMD EPYC, Intel Xeon).", "r²SCAN relaxation, 128 runs (166 atoms): 99 to 749 s each on 16 vCPUs (AMD EPYC, Intel Xeon).", "HSE06 single point, 4 runs (166 atoms): 464 to 892 s each on 16 vCPUs (AMD EPYC, Intel Xeon)."]}